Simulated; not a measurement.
{"subject": "A step of wet etching: the Si–Si bond of SiH₂(NH₂)–SiH₃, attacked in water by water, with 3 further water molecules", "context": "The cluster is a free molecule that stands for one site of silicon-rich nitride, with no lattice to hold it. The etchant is met in rinses and every aqueous bath. Clusters and etchants are crossed systematically, so this needn't be a workable etch, and one step's rate isn't a film's etch rate.", "cluster_smiles": "N[SiH2:1][SiH3:2]", "etchant_smiles": "[OH2:3]", "numbered_atoms": "1 is the centre, 2 leaves it, and 3 or an atom like it attacks. Protons on N, O, S and halogens are free to move, so the names are of the starting forms.", "total_charge": 0, "method": {"search": "A learned potential (OrbMol-v2), with a correction for the solvent that we fitted to DFT, searched at random for the complexes, intermediates and saddles, with protons passing directly or by way of the other molecules. It kept only paths on which the named etchant breaks the named bond, though a water may bind the centre too, and which leave the cluster's other bonds whole. So an attack by another of the molecules, on another bond or on a capping group may be faster. Most of that search ran on a quicker network that we taught to copy the potential, which then refined the lowest. All structures are closed shells, so no path by way of radicals, or of the solid's own electrons and holes, was searched.", "structures_and_vibrations": "B3LYP-D4 in PySCF, in a C-PCM continuum of water with SMD's radii (but at least 2 Å for metals), then converged the lowest candidates, followed each saddle downhill to both its ends by relaxations in short steps, and gave the vibrations, by differences of its forces. Its basis is def2-SVP on H to F, and def2-TZVP on heavier atoms without the main groups' f functions, with diffuse functions on N, chalcogens and halogens. Every structure, vibration and energy here is from DFT or beyond. ", "energies": "Final energies are single points by PySCF, in the def2-TZVPD basis with density fitting, in SMD's continuum of water at 25 °C, with SMD18's radii for Br and I and at least 2 Å for each metal. Elements past Kr have def2's scalar-relativistic core potentials, and there is no other relativity, no spin–orbit coupling and no counterpoise correction. The second continuum is C-PCM, with 1.2 times the van der Waals radii (1.32 Å for H, and at least 2.4 Å for metals) and no surface tensions. The values in a vacuum are on the same structures. There most ions with two or more negative charges don't bind their last electrons, which only the basis holds in. CCSD(T) is a composite estimate of its basis limit in a vacuum, with ωB97M-V's solvation energy added: Hartree–Fock in quadruple zeta, MP2's correlation extrapolated from triple and quadruple zeta (both by PySCF), and Psi4's DLPNO-CCSD(T) less its local MP2 in triple zeta, with its normal cut-offs, but for a tight one on pairs and looser ones on triples. The bases are jun-cc-pV(n+d)Z for H, B to F and Al to Cl, cc-pwCVnZ for the d block, and aug-cc-pwCVnZ less its highest diffuse shell for the heavier p block, with core potentials from Cu on. The d block's outer cores and the heavier p block's d shells are correlated, and other cores are frozen. On 14 small reactions of ours, the local approximation was 0.014 eV (0.6% of their mean size) from canonical CCSD(T) on average, and at most 0.04 eV (3%), and bound every complex a little too weakly. ωB97M-V was repeated in def2-QZVPPD, as a check of the basis. Psi4 repeated ωB97M-V as a second code, with PCMSolver's IEF-PCM on the same spheres, in the median of five tilings. It began from PySCF's orbitals in a small basis, and took from PySCF SMD's surface tensions and any core potentials' integrals.", "charges_and_bond_orders": "Charges, Wiberg's bond orders (both in intrinsic atomic orbitals) and frontier levels are ωB97M-V's in SMD. Atoms are numbered by their lines in that point's own structure, and angles are in degrees.", "free_energies": "A free energy adds to each method's energy the zero-point and thermal terms of a rigid rotor and harmonic oscillator, with Grimme's free-rotor entropy for soft modes, at 1 mol/L. Each state is the lowest arrangement that was found for it, with no symmetry number or entropy of conformers, so values are for one bond. Changes of conformer and of hydrogen bonds, the moves of protons away from an intermediate's centre or within the reactants' and products' complexes, and a metal's uptake of water are all taken to be fast.", "barriers_and_rates": "The barrier is the largest rise in free energy along the path, from the separate reactants, their complex, or any intermediate that is reached before that rise's top. B3LYP-D4, with estimated thermal terms, judges which minima off the path are so reached. But where such a minimum seemed deep enough to raise the barrier, and its way in lay within about 30 kJ/mol of that top, ωB97M-V at 25 °C settles it for all methods. Every method's barrier is along the path that is lowest by ωB97M-V, which needn't be its own lowest. Rates are Eyring's, with no tunnelling or recrossing. The continuum is that of pure water at 25 °C at every temperature, which is a rough stand-in for a hot or concentrated bath, and its own entropy is counted in the energy. Bringing molecules together costs a gas's entropy here, so a barrier from the separate reactants probably grows too fast with temperature, by roughly 15 kJ/mol in 100 K, and these rates give no reliable activation energy."}, "known_errors": "These calculations missed their check against measurements, in every method. On 31 measured rates of molecules in water, ωB97M-V's barriers are 13 kJ/mol (17%) off on average, which is over a hundredfold in rate. It orders 49 of 53 clearly different pairs of molecules' rates rightly, but its differences are about as far off as the measured ones are large. Against 19 etch rates of Si, Ge and their compounds, each taken as one site's barrier, it's 27 kJ/mol (30%) off, and orders only 16 of 21 clear pairs rightly, so it doesn't predict selectivities. Its 22 activation energies are 30 kJ/mol (51%) too low on average. No molecule tested an oxidation, fluoride's attack on Si, or any bond of Si or Ge but Si–O, and nothing tested HfO₂, ZrO₂, a low-k film or any III–V compound but AlN. For Si–Si and Si–H bonds, ωB97M-V's barriers are 4 kJ/mol (5%) off on average against five etch rates of silicon, in baths with no oxidant. In our own tests, three new searches in place of the one, with an earlier and less thorough way of following them up, moved 102 barriers by 4 kJ/mol (6%) on average, 13 of them by over 10, and by at most 26. Converging and vibrating the structures again in a triple-zeta basis on every atom moved 21 smaller cases' barriers by 1.2 kJ/mol (1.4%) on average, and by at most 4. The forces leave out the grid's response. Adding it, on a finer grid, moved 34 structures' free energies by 0.3 kJ/mol on average (0.4% of a typical barrier), and by at most 3.", "separate_reactants": {"about": "The zero of every level is the cluster alone at 1 mol/L, and the etchant together with its waters at 13.8 mol/L, which is pure water's 55.3 shared among such clusters, each in the continuum.", "cluster": {"centre": "Si2", "centre's_charge": 0.8, "centre's_neighbours": [{"atoms": "Si2–Si3", "group": "SiH₃, which leaves", "length_ang": 2.358, "bond_order": 0.95, "charge": 0.33}, {"atoms": "Si2–N1", "group": "NH₂", "length_ang": 1.734, "bond_order": 0.85, "charge": -1.04, "hydrogen_bonds_accepted": 0, "angle_from_the_leaving_atom": 115}, {"atoms": "Si2–H6", "group": "H", "length_ang": 1.487, "bond_order": 0.93, "charge": -0.16, "angle_from_the_leaving_atom": 108}, {"atoms": "Si2–H7", "group": "H", "length_ang": 1.488, "bond_order": 0.93, "charge": -0.16, "angle_from_the_leaving_atom": 108}], "highest_filled_eV": -9.054, "lowest_empty_eV": 1.137}, "etchant_with_its_waters": {"molecules": "4 H₂O", "highest_filled_eV": -11.552}}, "mechanism": "associative: the centre takes a new group, and the bond breaks afterwards", "lowest_path_found": [{"point": "the reactants' complex", "molecules": "Si₂H₇N + 4 H₂O", "free_energy_at_25_C_kJ_per_mol": {"ωB97M-V": 15.8, "PBE0-D3(BJ)": 11.6, "r²SCAN-D4": 13.1, "LC-ωPBE-D3(BJ)": 13.9, "CCSD(T)": 17.3, "ωB97M-V in C-PCM": 20.3}, "energy_without_thermal_terms_by_ωB97M-V_kJ_per_mol": -28.4, "centre": "Si2", "centre's_charge": 0.77, "centre's_neighbours": [{"atoms": "Si2–Si3", "group": "SiH₃, which leaves", "length_ang": 2.348, "bond_order": 0.99, "charge": 0.37}, {"atoms": "Si2–N1", "group": "NH₂", "length_ang": 1.748, "bond_order": 0.83, "charge": -1.0, "hydrogen_bonds_accepted": 1, "angle_from_the_leaving_atom": 109}, {"atoms": "Si2–H10", "group": "H", "length_ang": 1.486, "bond_order": 0.93, "charge": -0.15, "angle_from_the_leaving_atom": 111}, {"atoms": "Si2–H11", "group": "H", "length_ang": 1.493, "bond_order": 0.91, "charge": -0.17, "angle_from_the_leaving_atom": 109}]}, {"point": "saddle 1", "what": "Between the two ends of its descents, Si2–O4 forms, H15 moves from O4 to O7, H18 moves from O5 to N1, H19 moves from O6 to O5 and H21 moves from O7 to O6.", "unstable_mode_per_cm": "911i", "that_mode_mostly_changes": ["O5–H19", "O6–H19"], "free_energy_at_25_C_kJ_per_mol": {"ωB97M-V": 71.7, "PBE0-D3(BJ)": 65.8, "r²SCAN-D4": 59.8, "LC-ωPBE-D3(BJ)": 65.6, "CCSD(T)": 84.5, "ωB97M-V in C-PCM": 77.1}, "energy_without_thermal_terms_by_ωB97M-V_kJ_per_mol": 29.5, "centre": "Si2", "centre's_charge": 0.74, "centre's_neighbours": [{"atoms": "Si2–Si3", "group": "SiH₃, which leaves", "length_ang": 2.345, "bond_order": 0.99, "charge": 0.37}, {"atoms": "Si2–N1", "group": "NH₃", "length_ang": 1.909, "bond_order": 0.55, "charge": -0.79, "hydrogen_bonds_accepted": 0, "angle_from_the_leaving_atom": 98}, {"atoms": "Si2–O4", "group": "OH₂", "length_ang": 2.245, "bond_order": 0.23, "charge": -0.74, "hydrogen_bonds_accepted": 0, "angle_from_the_leaving_atom": 86}, {"atoms": "Si2–H10", "group": "H", "length_ang": 1.471, "bond_order": 0.93, "charge": -0.14, "angle_from_the_leaving_atom": 123}, {"atoms": "Si2–H11", "group": "H", "length_ang": 1.476, "bond_order": 0.94, "charge": -0.14, "angle_from_the_leaving_atom": 117}], "other_changing_bonds": [{"atoms": "O5–H18", "length_ang": 1.672, "bond_order": 0.14}, {"atoms": "O5–H19", "length_ang": 1.228, "bond_order": 0.42}, {"atoms": "O6–H19", "length_ang": 1.204, "bond_order": 0.45}]}, {"point": "intermediate 1", "what": "an adduct", "molecules": "Si₂H₉NO + 3 H₂O", "free_energy_at_25_C_kJ_per_mol": {"ωB97M-V": -9.9, "PBE0-D3(BJ)": -8.4, "r²SCAN-D4": -10.3, "LC-ωPBE-D3(BJ)": -10.9, "CCSD(T)": -6.3, "ωB97M-V in C-PCM": -6.4}, "energy_without_thermal_terms_by_ωB97M-V_kJ_per_mol": -61.4, "centre": "Si2", "centre's_charge": 0.82, "centre's_neighbours": [{"atoms": "Si2–Si3", "group": "SiH₃, which leaves", "length_ang": 2.348, "bond_order": 0.97, "charge": 0.34}, {"atoms": "Si2–N1", "group": "NH₃", "length_ang": 2.248, "bond_order": 0.31, "charge": -0.78, "hydrogen_bonds_accepted": 0, "angle_from_the_leaving_atom": 84}, {"atoms": "Si2–O7", "group": "OH", "length_ang": 1.768, "bond_order": 0.55, "charge": -0.87, "hydrogen_bonds_accepted": 2, "angle_from_the_leaving_atom": 97}, {"atoms": "Si2–H10", "group": "H", "length_ang": 1.484, "bond_order": 0.91, "charge": -0.18, "angle_from_the_leaving_atom": 119}, {"atoms": "Si2–H11", "group": "H", "length_ang": 1.484, "bond_order": 0.91, "charge": -0.18, "angle_from_the_leaving_atom": 119}]}, {"point": "saddle 2", "what": "Between the two ends of its descents, Si2–Si3 breaks.", "unstable_mode_per_cm": "54i", "that_mode_mostly_changes": ["Si2–Si3"], "free_energy_at_25_C_kJ_per_mol": {"ωB97M-V": 58.5, "PBE0-D3(BJ)": 62.9, "r²SCAN-D4": 57.8, "LC-ωPBE-D3(BJ)": 74.1, "CCSD(T)": 71.1, "ωB97M-V in C-PCM": 60.5}, "energy_without_thermal_terms_by_ωB97M-V_kJ_per_mol": 15.0, "centre": "Si2", "centre's_charge": 1.31, "centre's_neighbours": [{"atoms": "Si2–Si3", "group": "SiH₃, which leaves", "length_ang": 3.666, "bond_order": 0.07, "charge": -0.28}, {"atoms": "Si2–N1", "group": "NH₃", "length_ang": 1.844, "bond_order": 0.59, "charge": -0.79, "hydrogen_bonds_accepted": 0, "angle_from_the_leaving_atom": 170}, {"atoms": "Si2–O7", "group": "OH", "length_ang": 1.626, "bond_order": 0.82, "charge": -0.93, "hydrogen_bonds_accepted": 0, "angle_from_the_leaving_atom": 88}, {"atoms": "Si2–H10", "group": "H", "length_ang": 1.469, "bond_order": 0.9, "charge": -0.17, "angle_from_the_leaving_atom": 69}, {"atoms": "Si2–H11", "group": "H", "length_ang": 1.471, "bond_order": 0.9, "charge": -0.16, "angle_from_the_leaving_atom": 75}]}, {"point": "intermediate 2", "what": "an intermediate with the bond broken and a new group on the centre", "molecules": "SiH₆NO⁺ + SiH₃⁻ + 3 H₂O", "free_energy_at_25_C_kJ_per_mol": {"ωB97M-V": 47.7, "PBE0-D3(BJ)": 48.2, "r²SCAN-D4": 44.1, "LC-ωPBE-D3(BJ)": 62.2, "CCSD(T)": 58.5, "ωB97M-V in C-PCM": 52.7}, "energy_without_thermal_terms_by_ωB97M-V_kJ_per_mol": 7.9, "centre": "Si2", "centre's_charge": 1.33, "centre's_neighbours": [{"atoms": "Si2–Si3", "group": "SiH₃, which leaves", "length_ang": 4.149, "bond_order": 0, "charge": -0.22}, {"atoms": "Si2–N1", "group": "NH₃", "length_ang": 1.833, "bond_order": 0.59, "charge": -0.81, "hydrogen_bonds_accepted": 0, "angle_from_the_leaving_atom": 96}, {"atoms": "Si2–O7", "group": "OH", "length_ang": 1.618, "bond_order": 0.86, "charge": -0.94, "hydrogen_bonds_accepted": 0, "angle_from_the_leaving_atom": 44}, {"atoms": "Si2–H10", "group": "H", "length_ang": 1.476, "bond_order": 0.9, "charge": -0.18, "angle_from_the_leaving_atom": 78}, {"atoms": "Si2–H11", "group": "H", "length_ang": 1.472, "bond_order": 0.92, "charge": -0.16, "angle_from_the_leaving_atom": 153}]}, {"point": "saddle 3", "what": "Between the two ends of its descents, H21 moves from O7 to Si3.", "unstable_mode_per_cm": "921i", "that_mode_mostly_changes": ["O7–H21", "Si3–H21"], "free_energy_at_25_C_kJ_per_mol": {"ωB97M-V": 47.2, "PBE0-D3(BJ)": 45.6, "r²SCAN-D4": 37.3, "LC-ωPBE-D3(BJ)": 59.1, "CCSD(T)": 57.9, "ωB97M-V in C-PCM": 54.1}, "energy_without_thermal_terms_by_ωB97M-V_kJ_per_mol": 15.0, "note": "By ωB97M-V, with the thermal terms, it lies under a neighbouring minimum, and so is no barrier from that side.", "centre": "Si2", "centre's_charge": 1.31, "centre's_neighbours": [{"atoms": "Si2–Si3", "group": "SiH₃, which leaves", "length_ang": 4.085, "bond_order": 0, "charge": -0.06}, {"atoms": "Si2–N1", "group": "NH₃", "length_ang": 1.842, "bond_order": 0.58, "charge": -0.81, "hydrogen_bonds_accepted": 0, "angle_from_the_leaving_atom": 97}, {"atoms": "Si2–O7", "group": "OH", "length_ang": 1.604, "bond_order": 0.92, "charge": -0.99, "hydrogen_bonds_accepted": 0, "angle_from_the_leaving_atom": 42}, {"atoms": "Si2–H10", "group": "H", "length_ang": 1.48, "bond_order": 0.88, "charge": -0.19, "angle_from_the_leaving_atom": 80}, {"atoms": "Si2–H11", "group": "H", "length_ang": 1.477, "bond_order": 0.91, "charge": -0.17, "angle_from_the_leaving_atom": 153}], "other_changing_bonds": [{"atoms": "Si3–H21", "length_ang": 1.905, "bond_order": 0.47}, {"atoms": "O7–H21", "length_ang": 1.173, "bond_order": 0.45}]}, {"point": "the products' complex", "molecules": "SiH₇NO₂ + SiH₄ + 2 H₂O", "free_energy_at_25_C_kJ_per_mol": {"ωB97M-V": -110.9, "PBE0-D3(BJ)": -87.9, "r²SCAN-D4": -104.6, "LC-ωPBE-D3(BJ)": -99.2, "CCSD(T)": -103.1, "ωB97M-V in C-PCM": -108.7}, "energy_without_thermal_terms_by_ωB97M-V_kJ_per_mol": -161.2, "centre": "Si2", "centre's_charge": 1.33, "centre's_neighbours": [{"atoms": "Si2–Si3", "group": "SiH₄, which leaves", "length_ang": 4.172, "bond_order": 0, "charge": 0.57}, {"atoms": "Si2–N1", "group": "NH₃", "length_ang": 2.089, "bond_order": 0.37, "charge": -0.76, "hydrogen_bonds_accepted": 0}, {"atoms": "Si2–O6", "group": "OH", "length_ang": 1.673, "bond_order": 0.72, "charge": -0.94, "hydrogen_bonds_accepted": 0}, {"atoms": "Si2–O7", "group": "OH", "length_ang": 1.758, "bond_order": 0.59, "charge": -0.9, "hydrogen_bonds_accepted": 1}, {"atoms": "Si2–H10", "group": "H", "length_ang": 1.483, "bond_order": 0.84, "charge": -0.24}, {"atoms": "Si2–H11", "group": "H", "length_ang": 1.488, "bond_order": 0.85, "charge": -0.23}]}], "barrier": {"at_25_C_kJ_per_mol": {"ωB97M-V": 71.7, "PBE0-D3(BJ)": 71.3, "r²SCAN-D4": 68.1, "LC-ωPBE-D3(BJ)": 85.0, "CCSD(T)": 84.5, "ωB97M-V in C-PCM": 77.1}, "range_over_the_methods_kJ_per_mol": 16.9, "that_range_as_percent_of_ωB97M-V's_barrier": 24, "by_ωB97M-V_it_runs": "from the separate reactants to saddle 1", "its_parts_by_ωB97M-V_kJ_per_mol": {"energy_in_a_vacuum": 65.6, "the_continuum": -36.2, "zero_point_energy": -0.6, "thermal_enthalpy": -1.9, "minus_T_times_entropy": 44.8}, "the_same_rise_by_the_structures'_B3LYP-D4_kJ_per_mol": 68.3, "the_same_rise_in_repeats_kJ_per_mol": {"ωB97M-V/def2-QZVPPD": 76.6, "ωB97M-V by Psi4": 71.3}}, "rates": [{"celsius": 25, "barrier_by_ωB97M-V_kJ_per_mol": 71.7, "log10_of_the_rate_per_second_in_pure_water": {"ωB97M-V": 0.2, "PBE0-D3(BJ)": 0.3, "r²SCAN-D4": 0.9, "LC-ωPBE-D3(BJ)": -2.1, "CCSD(T)": -2.0, "ωB97M-V in C-PCM": -0.7}}, {"celsius": 80, "barrier_by_ωB97M-V_kJ_per_mol": 80.6, "log10_of_the_rate_per_second_in_pure_water": {"ωB97M-V": 0.9, "PBE0-D3(BJ)": 1.8, "r²SCAN-D4": 2.7, "LC-ωPBE-D3(BJ)": 0.2, "CCSD(T)": -0.9, "ωB97M-V in C-PCM": 0.2}}, {"celsius": 160, "barrier_by_ωB97M-V_kJ_per_mol": 93.8, "log10_of_the_rate_per_second_in_pure_water": {"ωB97M-V": 1.6, "PBE0-D3(BJ)": 2.4, "r²SCAN-D4": 3.1, "LC-ωPBE-D3(BJ)": 1.7, "CCSD(T)": 0.1, "ωB97M-V in C-PCM": 1.0}}], "another_path": {"mechanism": "associative: the centre takes a new group, and the bond breaks afterwards", "points": ["the reactants' complex", "saddle 1", "intermediate 1", {"point": "saddle 4", "what": "Between the two ends of its descents, Si2–Si3 breaks and H21 moves from O7 to Si3.", "unstable_mode_per_cm": "88i", "that_mode_mostly_changes": ["Si2–Si3", "Si3–H21"], "free_energy_at_25_C_kJ_per_mol": {"ωB97M-V": 62.1, "PBE0-D3(BJ)": 65.9, "r²SCAN-D4": 62.9, "LC-ωPBE-D3(BJ)": 79.2, "CCSD(T)": 70.7, "ωB97M-V in C-PCM": 65.4}, "energy_without_thermal_terms_by_ωB97M-V_kJ_per_mol": 16.1, "centre": "Si2", "centre's_charge": 1.29, "centre's_neighbours": [{"atoms": "Si2–Si3", "group": "SiH₃, which leaves", "length_ang": 3.465, "bond_order": 0.14, "charge": -0.26}, {"atoms": "Si2–N1", "group": "NH₃", "length_ang": 1.834, "bond_order": 0.62, "charge": -0.79, "hydrogen_bonds_accepted": 0, "angle_from_the_leaving_atom": 169}, {"atoms": "Si2–O7", "group": "OH", "length_ang": 1.647, "bond_order": 0.75, "charge": -0.9, "hydrogen_bonds_accepted": 1, "angle_from_the_leaving_atom": 69}, {"atoms": "Si2–H10", "group": "H", "length_ang": 1.472, "bond_order": 0.89, "charge": -0.17, "angle_from_the_leaving_atom": 83}, {"atoms": "Si2–H11", "group": "H", "length_ang": 1.472, "bond_order": 0.89, "charge": -0.17, "angle_from_the_leaving_atom": 80}], "other_changing_bonds": [{"atoms": "Si3–H21", "length_ang": 2.366, "bond_order": 0.14}]}, "the products' complex"], "barrier_at_25_C_kJ_per_mol": {"ωB97M-V": 72.0, "PBE0-D3(BJ)": 74.2, "r²SCAN-D4": 73.2, "LC-ωPBE-D3(BJ)": 90.1, "CCSD(T)": 84.5, "ωB97M-V in C-PCM": 77.1}}, "net_reaction": {"about": "That bond's reaction with the neutral reagent, between separate molecules in the continuum with no explicit water, each at 1 mol/L but for water, which is pure. Against eight measured equilibria, ωB97M-V's net reactions are 28 kJ/mol (109%) too favourable for the four in which HF replaces a borate's OH, and 6 (47%) off on average for the rest.", "smiles": "N[SiH2][SiH3] + O >> N[SiH2]O + [SiH4]", "free_energy_at_25_C_kJ_per_mol": {"ωB97M-V": -116.6, "PBE0-D3(BJ)": -94.5, "r²SCAN-D4": -108.2, "LC-ωPBE-D3(BJ)": -102.4, "CCSD(T)": -110.8, "ωB97M-V in C-PCM": -120.3}, "energy_without_thermal_terms_by_ωB97M-V_kJ_per_mol": -100.7}, "other_saddles_or_held_points": {"about": "These are the structures' own B3LYP-D4 energies, with no thermal terms, above the reactants' complex. None is on the paths above.", "list": [{"between": ["an adduct", "a side reaction's product"], "is_a_saddle": true, "energy_kJ_per_mol": 40.5, "changing_bonds_ang": ["N–Si 2.06", "O–H 1.05", "O–H 1.47", "O–H 1.12", "O–H 1.33"]}]}, "starts_in_the_search": 9601, "series": ["Si–SiH₃, with H or NH₂ on the centre, in which what changes is the number of NH₂ groups on the centre", "SiH₂(NH₂)–SiH₃ with each etchant"], "structures_ang": {"the separate cluster": ["N -1.216 -0.726 1.292", "Si -0.247 0.574 0.681", "Si 0.958 0.098 -1.290", "H -2.019 -1.020 0.734", "H -0.733 -1.554 1.643", "H -1.149 1.726 0.414", "H 0.721 0.958 1.743", "H 0.033 -0.290 -2.392", "H 1.900 -1.036 -1.072", "H 1.752 1.271 -1.752"], "the reactants' complex": ["N -0.776 1.231 -2.159", "Si -2.083 0.349 -1.403", "Si -1.978 0.692 0.917", "O 0.852 -2.327 -0.153", "O 1.633 0.046 -1.237", "O 2.258 1.006 1.313", "O 1.636 -1.478 2.340", "H -0.699 1.139 -3.175", "H -0.713 2.224 -1.927", "H -1.892 -1.086 -1.735", "H -3.439 0.737 -1.891", "H -3.153 0.056 1.570", "H -0.741 0.113 1.498", "H -2.005 2.149 1.222", "H 1.093 -1.482 -0.618", "H -0.109 -2.405 -0.255", "H 0.814 0.508 -1.552", "H 1.871 0.482 -0.386", "H 3.203 1.169 1.449", "H 2.076 0.145 1.766", "H 0.865 -1.414 2.923", "H 1.286 -1.853 1.492"], "saddle 1": ["N 0.288 1.852 -1.584", "Si 1.188 0.781 -0.284", "Si 0.776 -1.316 -1.249", "O 2.034 -0.370 1.447", "O -2.140 0.770 -1.051", "O -2.194 -0.447 1.054", "O -0.202 -1.246 2.567", "H 0.610 1.727 -2.550", "H 0.324 2.858 -1.384", "H 0.393 1.305 0.837", "H 2.551 1.328 -0.430", "H 0.233 -1.172 -2.625", "H -0.175 -2.109 -0.434", "H 2.057 -2.068 -1.330", "H 1.249 -0.761 1.939", "H -0.343 -0.867 3.447", "H -2.485 0.174 -1.731", "H -0.728 1.532 -1.521", "H -2.173 0.153 0.010", "H -2.957 -0.124 1.553", "H -0.977 -0.912 2.002", "H 2.673 -1.089 1.315"], "intermediate 1": ["N -2.085 0.919 -2.606", "Si -1.375 -0.153 -0.762", "Si 0.598 1.077 -1.095", "O 1.628 -2.351 0.512", "O 0.277 0.250 2.827", "O 2.840 -0.675 2.465", "O -0.834 -1.021 0.681", "H -3.035 0.595 -2.805", "H -1.532 0.727 -3.447", "H -2.559 0.526 -0.179", "H -1.651 -1.333 -1.619", "H 0.281 2.527 -1.220", "H 1.241 0.663 -2.375", "H 1.601 0.922 -0.011", "H 2.149 -1.824 1.155", "H -0.165 -0.169 2.045", "H 0.167 1.204 2.697", "H -2.139 1.937 -2.509", "H 1.959 -0.255 2.631", "H 3.368 0.015 2.036", "H -1.476 -1.654 1.039", "H 0.741 -1.928 0.539"], "saddle 2": ["N 1.351 2.333 -0.036", "Si 1.265 0.503 0.167", "Si 0.993 -3.004 1.198", "O -2.676 0.493 -0.236", "O -1.343 2.882 -0.507", "O -1.170 -1.738 -0.974", "O 0.762 0.040 -1.309", "H 0.376 2.683 -0.238", "H 1.952 2.627 -0.818", "H 0.297 0.345 1.260", "H 2.640 0.095 0.495", "H 1.706 -2.195 2.278", "H 2.204 -3.803 0.726", "H 0.407 -4.069 2.120", "H -2.961 0.359 0.680", "H -1.517 3.182 -1.412", "H -1.424 -2.402 -1.635", "H 1.694 2.823 0.802", "H -2.186 -0.328 -0.472", "H -0.573 -2.215 -0.305", "H 0.023 -0.628 -1.355", "H -1.821 2.017 -0.429"], "intermediate 2": ["N -0.900 1.686 -0.174", "Si 0.152 1.857 1.317", "Si 0.712 -2.210 1.916", "O 0.619 -0.998 -2.252", "O -1.594 -1.055 -0.546", "O 0.716 1.733 -2.483", "O 1.389 0.824 1.175", "H -1.693 2.342 -0.188", "H -0.340 1.841 -1.052", "H -0.763 1.573 2.440", "H 0.621 3.252 1.286", "H 1.467 -3.408 1.360", "H 0.587 -2.682 3.357", "H -0.686 -2.649 1.463", "H 1.353 -1.351 -1.725", "H -2.444 -1.400 -0.861", "H -1.345 -1.616 0.217", "H -1.293 0.720 -0.264", "H -0.169 -1.080 -1.667", "H 0.786 0.746 -2.455", "H 1.217 -0.182 1.420", "H 1.608 2.057 -2.285"], "saddle 3": ["N -0.900 1.700 -0.181", "Si 0.162 1.826 1.319", "Si 0.724 -2.179 1.898", "O 0.645 -1.008 -2.189", "O -1.632 -1.047 -0.565", "O 0.729 1.720 -2.503", "O 1.346 0.751 1.190", "H -1.678 2.373 -0.187", "H -0.339 1.852 -1.055", "H -0.789 1.580 2.426", "H 0.632 3.225 1.299", "H 1.521 -3.289 1.248", "H 0.729 -2.644 3.338", "H -0.680 -2.623 1.506", "H 1.366 -1.329 -1.625", "H -2.469 -1.371 -0.933", "H -1.443 -1.619 0.203", "H -1.311 0.746 -0.277", "H -0.161 -1.083 -1.629", "H 0.802 0.734 -2.443", "H 1.128 -0.366 1.473", "H 1.619 2.052 -2.311"], "the products' complex": ["N -0.733 -1.475 -2.396", "Si 0.353 0.139 -1.635", "Si -0.624 -1.918 1.861", "O 1.876 1.649 1.610", "O -0.837 2.089 1.536", "O -0.994 0.382 -0.672", "O 1.366 1.437 -1.020", "H -0.216 -1.953 -3.140", "H -1.630 -1.183 -2.796", "H 1.348 -0.891 -1.249", "H 0.290 0.651 -3.030", "H -1.714 -0.975 2.208", "H 0.649 -1.183 1.686", "H -0.469 -2.901 2.965", "H 2.440 2.424 1.748", "H -1.287 1.621 2.255", "H 0.127 1.983 1.725", "H -0.941 -2.175 -1.677", "H 1.784 1.564 0.621", "H -0.903 1.033 0.060", "H 1.078 2.328 -1.275", "H -0.963 -2.648 0.615"], "saddle 4": ["N 0.493 1.720 -0.175", "Si 1.250 0.176 0.465", "Si 2.076 -3.015 1.530", "O -2.183 2.018 0.749", "O -0.590 1.243 -2.765", "O -2.328 -0.090 -1.050", "O 0.051 -0.889 0.090", "H -0.414 1.935 0.305", "H 0.240 1.641 -1.190", "H 2.501 0.038 -0.298", "H 1.459 0.440 1.898", "H 1.677 -3.654 2.855", "H 3.449 -2.507 1.957", "H 2.540 -4.279 0.816", "H -2.368 1.724 1.654", "H -1.342 0.778 -2.334", "H -1.569 -0.566 -0.642", "H 1.101 2.542 -0.070", "H -2.436 1.258 0.176", "H -3.011 -0.758 -1.216", "H 0.386 -1.777 0.431", "H -0.981 2.024 -3.185"]}, "run_times": ["search by a learned potential (OrbMol-v2) plus a model of solvation, 2 runs (12 to 22 atoms): 287 to 1,017 s each on 16 vCPUs (AMD EPYC).", "convergence of saddles, with the descents to their ends, by B3LYP-D4 in C-PCM water, in PySCF, 6 runs (22 atoms): 324 to 867 s each on 8 vCPUs (AMD EPYC, Intel Xeon).", "relaxation of the lowest candidates by B3LYP-D4 in C-PCM water, in PySCF, 4 runs (22 atoms): 205 to 357 s each on 8 vCPUs (AMD EPYC, Intel Xeon).", "vibrations by B3LYP-D4 in C-PCM water, in PySCF, 8 runs (22 atoms): 291 to 504 s each on 16 vCPUs (AMD EPYC, Intel Xeon).", "def2-TZVPD single points in PySCF, in four functionals in SMD water, and in ωB97M-V also in C-PCM and a vacuum, 14 runs (3 to 22 atoms): 18 to 431 s each on 4 vCPUs (AMD EPYC, Intel Xeon).", "search by a learned potential (OrbMol-v2) plus a model of solvation, 4 runs (3 to 10 atoms): 10 to 176 s each on 4 vCPUs (AMD EPYC, Intel Xeon).", "relaxation of the lowest candidates by B3LYP-D4 in C-PCM water, in PySCF, 5 runs (3 to 12 atoms): 15 to 133 s each on 4 vCPUs (AMD EPYC).", "vibrations by B3LYP-D4 in C-PCM water, in PySCF, 5 runs (3 to 12 atoms): 7 to 235 s each on 4 vCPUs (AMD EPYC, Intel Xeon).", "ωB97M-V/def2-QZVPPD single point in SMD water, in PySCF, 8 runs (22 atoms): 170 to 235 s each on 8 vCPUs (AMD EPYC, Intel Xeon).", "ωB97M-V/def2-QZVPPD single point in SMD water, in PySCF, 2 runs (10 to 12 atoms): 30 to 51 s each on 4 vCPUs (Intel Xeon)."]}